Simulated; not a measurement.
{"formula": "Gd7YO12", "space_group": "I2_12_12_1", "property": "lattice thermal conductivity", "of": {"temperature_K": 600}, "method": {"name": "the phonons' Boltzmann equation with three-phonon, four-phonon and isotope scattering but none by spins, and wave-like tunnelling between branches, on forces from r²SCAN", "program": "The DFT code, phono3py 4.13 and FourPhonon 1.3, with our own scripts for the force constants", "known_error": "In our test of r²SCAN near 300 K on 44 crystals that are bonded in three dimensions, it lay typically 13% above single crystals' measured values and 50% above polycrystals', and one in ten was off by a factor of 2. None of those was a metal or a magnet, or held hydrogen."}, "notes": ["Gd and Y are ordered here on sites with like surroundings, over which a real sample may mix them at random. The conductivity is the ordered model's. Scattering by disorder is left out, so the disordered alloy's may be several times lower, above all where it mixes unlike masses.", "The conductivity is a mean over directions, for the perfect lattice as it is at 0 K, whether or not that survives to this temperature.", "The force constants were fitted to the forces in 70 randomly displaced supercells, with Born charges found by perturbation theory with PBEsol, on the crystal as relaxed in that.", "The forces are those of the ferrimagnetic state that was calculated, at 0 K. Heat that the spins carry is left out, and so is their scattering of phonons. That scattering would lower the lattice's part, above all where the spins are disordered. In our test at 300 K, MnF₂, MnO and MnTe, and NiO and Fe₂O₃ with a U, came out at 0.7 to 1.4 times their measured conductivities, but Cr₂O₃ at 3.4 times.", "The strongest bonds set the cubic forces' share, which says little of a loosely held atom.", "The carriers' medians are weighted by the heat that each mode carries, and that of the free path needn't be the product of the other two. These medians follow whichever modes still carry the heat, so more scattering can raise them.", "Branches are counted from the lowest at each wavevector.", "The phonons' mesh has 250 wavevectors, and a listed mode's share of the heat is that of all its equivalent wavevectors together. The modes nearest Γ also stand for the longer waves that the mesh misses, so their shares, and those of the lowest frequencies, depend on the mesh.", "Tunnelling between branches is in the conductivity, and is left out of the shares of the heat and of the medians.", "An element's sites are numbered in the order in which the structure lists them.", "The heat capacity and the diffusivity too are the vibrations' alone.", "Wavevectors q are in the reciprocal axes of the conventional cell.", "The remaining notes are on the crystal's structure and ground state.", "The gap in r²SCAN is typically 20 to 30% too narrow, by our tests.", "r²SCAN can choose the wrong magnetic order, or give one to a crystal that really has none."], "caution": "The crystal's structure or ground state is in some doubt; see the notes after the results.", "structure": {"cell": {"a": 10.778, "b": 10.773, "c": 10.782}, "sites": [["Gd", "4a", 0.2183, 0, 0.25], ["Gd", "4a", 0.7194, 0, 0.25], ["Gd", "4b", 0.25, 0.7814, 0], ["Gd", "4c", 0, 0.25, 0.2177], ["Gd", "4c", 0, 0.25, 0.7192], ["Gd", "8d", 0.0003, 0.0013, 0.9992], ["Y", "4b", 0.25, 0.2821, 0], ["O", "8d", 0.0988, 0.1401, 0.3707], ["O", "8d", 0.1013, 0.3574, 0.8716], ["O", "8d", 0.1293, 0.0992, 0.6412], ["O", "8d", 0.1298, 0.4003, 0.1392], ["O", "8d", 0.1407, 0.3711, 0.5994], ["O", "8d", 0.1423, 0.131, 0.098]], "relaxed_in": "r²SCAN", "starting_structure": "a guess, made by putting other elements into another crystal's structure, and relaxing or resizing it with learned potentials"}, "values": {"conductivity_W_per_m_K": 4.6, "conductivity_by_axis_W_per_m_K": {"a": 4.6, "b": 4.6, "c": 4.5}, "isotopically_pure_conductivity_W_per_m_K": 4.6, "conductivity_in_100_nm_grains_W_per_m_K": 2.9, "conductivity_by_axis_within_one_100_nm_grain_W_per_m_K": {"a": 3.0, "b": 3.0, "c": 2.9}, "frequency_below_which_heat_is_carried_in_100_nm_grains_cm-1": {"50%": 56, "90%": 121}, "percent_of_heat_by_the_lowest_three_branches_in_100_nm_grains": 65, "lattice_thermal_diffusivity_mm2_per_s": 1.8, "isochoric_heat_capacity_MJ_per_m3_K": 2.52, "heat_carriers": {"median_free_path_nm": 68, "median_speed_km_per_s": 2.7, "median_lifetime_ps": 21, "percent_of_heat_capacity_that_carries_half_the_heat": 0.38}, "frequency_below_which_heat_is_carried_cm-1": {"50%": 45, "90%": 94}, "percent_of_heat_by_frequency_cm-1": {"0 to 40": 40, "40 to 60": 33, "60 to 80": 12, "80 to 100": 6, "100 to 120": 3, "120 to 140": 2, "over 140": 4}, "percent_of_heat_by_branch": {"1": 28, "2": 24, "3": 26, "4": 4, "5": 1, "6": 3, "7 to 120": 14}, "modes_that_carry_the_most_heat": [{"branch": 3, "at": "q = (0, 0, 1/5)", "equivalent_wavevectors": 2, "frequency_cm-1": 33, "speed_km_per_s": 5.2, "lifetime_ps": 50, "percent_of_heat": 3.5}, {"branch": 3, "at": "q = (1/5, 0, 0)", "equivalent_wavevectors": 2, "frequency_cm-1": 33, "speed_km_per_s": 5.3, "lifetime_ps": 49, "percent_of_heat": 3.5}, {"branch": 3, "at": "q = (0, 1/5, 0)", "equivalent_wavevectors": 2, "frequency_cm-1": 33, "speed_km_per_s": 5.3, "lifetime_ps": 47, "percent_of_heat": 3.3}, {"branch": 3, "at": "q = (1/5, 1/5, 1/5)", "equivalent_wavevectors": 8, "frequency_cm-1": 59, "speed_km_per_s": 5.3, "lifetime_ps": 13, "percent_of_heat": 2.9}, {"branch": 3, "at": "q = (1/5, 1/5, 0)", "equivalent_wavevectors": 4, "frequency_cm-1": 48, "speed_km_per_s": 5.3, "lifetime_ps": 22, "percent_of_heat": 2.7}, {"branch": 3, "at": "q = (1/5, 0, 1/5)", "equivalent_wavevectors": 4, "frequency_cm-1": 48, "speed_km_per_s": 5.3, "lifetime_ps": 22, "percent_of_heat": 2.7}, {"branch": 3, "at": "q = (0, 1/5, 1/5)", "equivalent_wavevectors": 4, "frequency_cm-1": 48, "speed_km_per_s": 5.3, "lifetime_ps": 21, "percent_of_heat": 2.6}, {"branch": 1, "at": "q = (1/5, 0, 1/5)", "equivalent_wavevectors": 4, "frequency_cm-1": 22, "speed_km_per_s": 2.5, "lifetime_ps": 76, "percent_of_heat": 2.1}], "heat_capacity_weighted_anharmonic_linewidth_percent_of_frequency": 3.5, "cubic_forces_at_classical_thermal_displacements_percent_of_harmonic": 21, "four_phonon_percent_of_heat_carrying_phonons_scattering": 5, "tunnelling_percent_of_conductivity": 16}, "ground_state": {"method": "r²SCAN", "program": "dft", "energy_above_hull_meV_per_atom": 1, "magnetic_order": "ferrimagnetic", "kind_of_order_is_decided_in_this_method": false}, "notes_on_the_results": {"notes": ["The conductivity would be 4% higher without four-phonon scattering, and unchanged in the relaxation-time approximation.", "Our own correction for the longest sound waves, which phono3py's mesh samples poorly, gives 14% of the conductivity.", "The grains' walls are taken to scatter every phonon. The conductivity in grains includes 0.76 W/(m K) of tunnelling, which was calculated again with the walls' scattering added to the modes' widths. The values by axis within one grain include tunnelling.", "Tunnelling isn't calculated again for the mean values without four-phonon scattering and with one isotope of each element, but is held at 0.75 W/(m K).", "By the fitted force constants, the lowest optical mode at Γ is 80 cm⁻¹, with 95% of its kinetic energy on Gd (72% on Gd6); and the lowest mode of the waves that double the cell, at q = (0, 1/2, 1/2), is 52 cm⁻¹, with 90% of its kinetic energy on Gd (26% on Gd6 and 21% on Gd3) and 10% on O. A mode can be low because its atoms are heavy, so these shares needn't show which atom is held most loosely.", "A separate calculation of its harmonic spectrum, by frozen waves, found no imaginary mode at its own wavevectors.", "The remaining notes are on the crystal's structure and ground state.", "The magnetic order is undecided, since the lowest states are too close to rank with confidence."]}, "run_times": {"this_property": ["Drawing of randomly displaced supercells: 6 s on 4 vCPUs (AMD EPYC).", "r²SCAN single point, 74 runs (spin-polarised): from 44 s (120 atoms, 2 k-points) to 4.6 min (200 atoms, 4 k-points) on 16 vCPUs, summing to 2.6 h.", "PBEsol single point, 2 runs (40 atoms, spin-polarised): 32 s (3×3×3 k-mesh) and 61 s (72 k-points) on 16 vCPUs (AMD EPYC).", "PBEsol relaxation (40 atoms, 3×3×3 k-mesh, spin-polarised, 6 steps): 45 s on 16 vCPUs (AMD EPYC).", "PBEsol single point with band energies, 2 runs (40 atoms, 72 k-points, spin-polarised): 79 s (bands at 8 k-points) and 2.1 min (bands at 38 k-points) on 16 vCPUs (AMD EPYC).", "PBEsol DFPT permittivity and Born charges with their ground state (40 atoms, 3×3×3 k-mesh, further k-points of its own for the field's response, spin-polarised): 3.2 min on 16 vCPUs (AMD EPYC).", "phono3py and FourPhonon, phonon Boltzmann transport with three-phonon scattering and randomly sampled four-phonon processes, after a fit of force constants to given forces (40 atoms, 250 three-phonon q-points): 25 min on 16 vCPUs (AMD EPYC).", "Together these used 51 vCPU-hours."]}}